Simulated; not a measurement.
{"formula": "SrFe3Si2", "space_group": "P6_3/mmc", "property": "magnetic ground state among collinear orders", "method": {"name": "r²SCAN", "program": "dft", "known_error": "On metals of V to Ni other than oxides and halides in our tests, it told rightly whether a magnet has a net moment or is an antiferromagnet in 82 of 96, made strong magnets' net moments 14% too large on average, and gave moments to 13 of 22 that have no magnetic order. Its competing phases and elements may have used any of our builds. Put on one zero, their energies agreed within 0.13 meV per atom in nine of ten, but about one magnetic run in fifty ended in another state."}, "notes": ["The moments are spins alone, and a site's is that within a sphere whose radius is about 0.4 of its atom's shortest bond.", "A label such as Fe1 counts that element's sites, in the structure's order.", "Moments that are too large can reverse the polarisation's sign, as they do in iron.", "r²SCAN puts the magnetic metals Cr, Fe and Co too low in energy beside many of their compounds, so one that has been made can seem unstable, most of all where that element is among its competing phases.", "In our tests r²SCAN made most magnetic metals' net moments too large, a few by over half. A weak moment can be several times too large, and even a large one may not be real."], "caution": "Some of these results are doubtful; see the notes after them.", "structure": {"cell": {"a": 3.996, "c": 14.609}, "sites": [["Sr", "2b", 0, 0, 0.25], ["Fe", "2a", 0, 0, 0], ["Fe", "4f", "1/3", "2/3", 0.0653], ["Si", "4f", "1/3", "2/3", 0.5943]], "relaxed_in": "r²SCAN", "starting_structure": "a calculated one from the Alexandria database"}, "values": {"magnetic_order": "ferromagnetic", "kind_of_order_is_decided_in_this_method": false, "net_moment_μB_per_formula_unit": 6.18, "magnetisation_T": 0.71, "site_moments_μB": {"Sr": -0.05, "Fe1": 2.8, "Fe2": 1.88, "Si": -0.06}, "spin_polarisation_at_fermi_level_percent": -23, "list_of_orders": [{"order": "parallel spins", "energy_meV_per_magnetic_atom": 0}, {"order": "spins opposed in none of the Fe1–Fe2 pairs at 2.49 Å, all of the Fe2–Fe2 pairs at 5.41 Å and all of the Fe1–Fe2 pairs at 6.77 Å", "energy_meV_per_magnetic_atom": 0.2}, {"order": "spins opposed in 1/4 of the Fe1–Fe2 pairs at 2.49 Å, half of the Fe2–Fe2 pairs at 5.41 Å and 1/4 of the Fe1–Fe2 pairs at 6.77 Å", "energy_meV_per_magnetic_atom": 66}, {"order": "spins opposed in all of the Fe1–Fe2 pairs at 2.49 Å, none of the Fe2–Fe2 pairs at 5.41 Å and all of the Fe1–Fe2 pairs at 6.77 Å", "energy_meV_per_magnetic_atom": 356}]}, "ground_state": {"method": "r²SCAN", "program": "dft", "energy_above_hull_meV_per_atom": 22}, "notes_on_the_results": {"notes": ["By their coarse meshes of k-points, the list's energies can be several meV off.", "The polarisation is averaged over about 0.1 eV, and is negative since it favours the minority spin.", "The magnetic order is undecided, since the lowest states are too close to rank with confidence. One of them has opposed spins and no net moment, and the values are for another.", "This is the lowest state found from 26 collinear starts. The list's distances and energies, per Fe, are from rougher runs with fewer k-points, on the structure relaxed from parallel spins. With the two compared states relaxed and with the full k-points, the best other state lies 0.1 meV per Fe higher. The list leaves out further states, from +66 up."]}}